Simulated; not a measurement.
{"formula": "LaScS3", "space_group": "Pnma", "property": "lattice thermal conductivity", "of": {"temperature_K": 600}, "method": {"name": "the phonons' Boltzmann equation with three-phonon, four-phonon and isotope scattering, and wave-like tunnelling between branches, on forces from r²SCAN", "program": "The DFT code, phono3py 4.13 and FourPhonon 1.3, with our own scripts for the force constants", "known_error": "In our test of r²SCAN near 300 K on 7 crystals with such strongly damped phonons, it was typically a factor of 1.4 from the measured value, and mostly too low."}, "notes": ["La and Sc are ordered here on sites with like surroundings, over which a real sample may mix them at random. The conductivity is the ordered model's. Scattering by disorder is left out, so the disordered alloy's may be several times lower, above all where it mixes unlike masses.", "The conductivity is a mean over directions, for the perfect lattice as it is at 0 K, whether or not that survives to this temperature.", "The force constants were fitted to the forces in 70 randomly displaced supercells, with Born charges found by perturbation theory with r²SCAN.", "The strongest bonds set the cubic forces' share, which says little of a loosely held atom.", "The carriers' medians are weighted by the heat that each mode carries, and that of the free path needn't be the product of the other two. These medians follow whichever modes still carry the heat, so more scattering can raise them.", "Branches are counted from the lowest at each wavevector.", "The phonons' mesh has 315 wavevectors, and a listed mode's share of the heat is that of all its equivalent wavevectors together. The modes nearest Γ also stand for the longer waves that the mesh misses, so their shares, and those of the lowest frequencies, depend on the mesh. The four-phonon rates are sampled at random, so the lifetime and share of a mode that is scattered mostly that way can be far off.", "Tunnelling between branches is in the conductivity, and is left out of the shares of the heat and of the medians.", "An element's sites are numbered in the order in which the structure lists them.", "Wavevectors q are in the reciprocal axes of the conventional cell.", "The remaining notes are on the crystal's structure and ground state.", "The gap in r²SCAN is typically 20 to 30% too narrow, by our tests."], "caution": "Some of these results are doubtful; see the notes after them.", "structure": {"cell": {"a": 7.205, "b": 9.639, "c": 6.588}, "sites": [["La", "4c", 0.0929, 0.25, 0.4677], ["Sc", "4a", 0, 0, 0], ["S", "4c", 0.468, 0.25, 0.6172], ["S", "8d", 0.1897, 0.558, 0.6825]], "relaxed_in": "r²SCAN", "starting_structure": "a calculated one from the Materials Project"}, "values": {"conductivity_W_per_m_K": 1.3, "conductivity_by_axis_W_per_m_K": {"a": 1.5, "b": 1.4, "c": 1.2}, "isotopically_pure_conductivity_W_per_m_K": 1.4, "conductivity_in_100_nm_grains_W_per_m_K": 1.2, "conductivity_by_axis_within_one_100_nm_grain_W_per_m_K": {"a": 1.2, "b": 1.2, "c": 1.0}, "frequency_below_which_heat_is_carried_in_100_nm_grains_cm-1": {"50%": 54, "90%": 241}, "percent_of_heat_by_the_lowest_three_branches_in_100_nm_grains": 55, "lattice_thermal_diffusivity_mm2_per_s": 0.76, "isochoric_heat_capacity_MJ_per_m3_K": 1.77, "heat_carriers": {"median_free_path_nm": 12, "median_speed_km_per_s": 2.5, "median_lifetime_ps": 5.5, "percent_of_heat_capacity_that_carries_half_the_heat": 0.54}, "frequency_below_which_heat_is_carried_cm-1": {"50%": 47, "90%": 225}, "percent_of_heat_by_frequency_cm-1": {"0 to 50": 55, "50 to 100": 17, "100 to 150": 8, "150 to 200": 7, "200 to 250": 6, "250 to 300": 4, "over 300": 3}, "percent_of_heat_by_branch": {"1": 19, "2": 20, "3": 25, "4": 3, "5": 1, "6": 1, "7 to 60": 32}, "modes_that_carry_the_most_heat": [{"branch": 3, "at": "q = (1/7, 0, 0)", "equivalent_wavevectors": 2, "frequency_cm-1": 39, "speed_km_per_s": 5.5, "lifetime_ps": 14, "percent_of_heat": 5.0}, {"branch": 3, "at": "q = (0, 0, 1/9)", "equivalent_wavevectors": 2, "frequency_cm-1": 28, "speed_km_per_s": 4.7, "lifetime_ps": 24, "percent_of_heat": 4.8}, {"branch": 3, "at": "q = (1/7, 1/5, 0)", "equivalent_wavevectors": 4, "frequency_cm-1": 54, "speed_km_per_s": 4.9, "lifetime_ps": 7.4, "percent_of_heat": 3.5}, {"branch": 3, "at": "q = (1/7, 0, 1/9)", "equivalent_wavevectors": 4, "frequency_cm-1": 49, "speed_km_per_s": 5.0, "lifetime_ps": 6.7, "percent_of_heat": 3.1}, {"branch": 3, "at": "q = (0, 1/5, 1/9)", "equivalent_wavevectors": 4, "frequency_cm-1": 45, "speed_km_per_s": 4.4, "lifetime_ps": 7.6, "percent_of_heat": 2.8}, {"branch": 1, "at": "q = (1/7, 0, 1/9)", "equivalent_wavevectors": 4, "frequency_cm-1": 23, "speed_km_per_s": 2.5, "lifetime_ps": 24, "percent_of_heat": 2.8}, {"branch": 3, "at": "q = (0, 1/5, 0)", "equivalent_wavevectors": 2, "frequency_cm-1": 38, "speed_km_per_s": 4.8, "lifetime_ps": 9.1, "percent_of_heat": 2.5}, {"branch": 2, "at": "q = (1/7, 0, 0)", "equivalent_wavevectors": 2, "frequency_cm-1": 23, "speed_km_per_s": 3.4, "lifetime_ps": 19, "percent_of_heat": 2.5}], "heat_capacity_weighted_anharmonic_linewidth_percent_of_frequency": 4.8, "cubic_forces_at_classical_thermal_displacements_percent_of_harmonic": 24, "four_phonon_percent_of_heat_carrying_phonons_scattering": 16, "tunnelling_percent_of_conductivity": 28}, "ground_state": {"method": "r²SCAN", "program": "dft", "energy_above_hull_meV_per_atom": 0, "magnetic_order": "none"}, "notes_on_the_results": {"notes": ["The conductivity would be 15% higher without four-phonon scattering, and unchanged in the relaxation-time approximation.", "Our own correction for the longest sound waves, which phono3py's mesh samples poorly, gives 12% of the conductivity.", "The grains' walls are taken to scatter every phonon. The conductivity in grains includes 0.37 W/(m K) of tunnelling, which was calculated again with the walls' scattering added to the modes' widths. The values by axis within one grain include tunnelling.", "Tunnelling isn't calculated again for the mean values without four-phonon scattering and with one isotope of each element, but is held at 0.37 W/(m K).", "By the fitted force constants, the lowest optical mode at Γ is 56 cm⁻¹, with 61% of its kinetic energy on La, 27% on S (25% on S2) and 12% on Sc; and the lowest mode of the waves that double the cell, at q = (0, 1/2, 0), is 42 cm⁻¹, moving the atoms mostly along c, with 58% of its kinetic energy on La, 29% on S (22% on S2) and 13% on Sc. A mode can be low because its atoms are heavy, so these shares needn't show which atom is held most loosely.", "At 600 K its phonons are strongly damped. Heat then also shifts their frequencies, which is left out, and can change the value by a third or more.", "A separate calculation of its harmonic spectrum, by frozen waves, found no imaginary mode at its own wavevectors."]}, "run_times": {"this_property": ["Drawing of randomly displaced supercells: 2 s on 4 vCPUs (Intel Xeon).", "r²SCAN single point, 55 runs: from 15 s (60 atoms, 6 k-points) to 96 s (100 atoms, 12 k-points) on 16 vCPUs, summing to 30 min.", "r²SCAN single point, 19 runs: from 31 s to 1.9 min (both of those: 80 atoms, 4 k-points) on 4 vCPUs, summing to 25 min.", "r²SCAN DFPT permittivity and Born charges with their ground state (20 atoms, 36 k-points, further k-points of its own for the field's response): 4 s on one H100 GPU.", "phono3py and FourPhonon, phonon Boltzmann transport with three-phonon scattering and randomly sampled four-phonon processes, after a fit of force constants to given forces (20 atoms, 315 three-phonon q-points): 6.2 min on 16 vCPUs (Intel Xeon).", "Together these used 11 vCPU-hours and 4 s of an H100."]}}